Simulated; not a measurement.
{"capacitor": "A film of polar (Pca2₁) ZrO₂ (001), 8 cation planes thick, at the polar bulk's lattice, between W(110) electrodes, with 1/2 H added for each outermost cation at the top face", "model": "It's a periodic stack at 0 K, which starts as one domain with abrupt, coherent interfaces, though the search may move their outermost anions. One slab of the electrode joins the film's top to the next image's bottom, which shorts the capacitor. The cell's area is 80.0 Å², each plane has 6 of the film's cations, and the electrodes are strained onto it. Unless a change is named, the film starts stoichiometric, with each face ending in half of a plane of O, one for each outermost cation. Polarisation is counted from the cubic fluorite's, with every O kept between its two planes of cations.", "method": "Plane-wave PAW DFT in VASP 6.6.1 at 520 eV, with 2 irreducible k-points, Gaussian smearing of 0.15 eV and no spin. For each face the learned potential PET-MAD proposed structures, from a basin-hopping search of the registry and the outermost atoms' places, at one orientation of the electrode. Where it found several low ones, they were ranked by three DFT steps each, in a film of 6 cation planes whose middle was held as in the bulk. The whole stack's atoms and its third cell vector were then relaxed in r²SCAN+rVV10, with PET-MAD proposing the steps. Every other method is a single point on that structure. A barrier is the distance from the Fermi level to the film's band edge, extrapolated to its outermost cations along the straight line of the electrostatic potential at its middle's atoms, whose slope is the field. In a polar (001) fluorite that line is fitted with a tail from each face, which falls to 31% a plane, so its field is the one that the middle would have without the faces' distortions. r²SCAN+rVV10's edges are those of a crystal that repeats the film's middle, on a Γ-centred mesh and without spin–orbit coupling. Each other method's edges are those, moved by its difference from r²SCAN+rVV10 in the bulk. r²SCAN+rVV10, PBEsol, LDA and RPBE, whose gaps are too small, are each self-consistent in the whole stack, as is TASK, whose gap is wider. The values with HSE06's edges keep r²SCAN+rVV10's potential and Fermi level in the stack. The polarisation is the Berry phase of the crystal that repeats the middle, and the displacement field adds the electrons' response to the film's field, by PBEsol's optical permittivity. A layer's offset is null where it lacks a fifth or more of the bulk's anions. A contact is a pair within 1.2 times the sum of its covalent radii, and isn't a bond where anions lie between two metals.", "known_errors": "These ideal interfaces miss our marks against measured ones, which are rough, oxidised and full of defects. Our 52 barriers with HSE06's edges are a mean of 0.6 eV (28%) off, counting three that we couldn't calculate as wholly wrong, and their changes between electrodes 0.47 eV (94%), with 71% of signs right. In GaN the Fermi level always came out too near the valence band, by up to 1.2 eV. In our own tests, HSE06 in the whole stack differed from its edges alone by a mean of 0.15 eV, and by up to 0.7 (25%). An electrode twice as thick moved two stacks' barriers by up to 0.07 eV (3%), and Quantum ESPRESSO matched VASP's PBEsol barriers to a mean of 0.01 eV (under 1%). The barriers' changes on switching also miss our mark. Eight are a mean of 0.7 eV (130%) from measured ones, which is worse than guessing no change. SrRuO₃'s screening length on BaTiO₃ is 2.1 and 3.4 times two measured ones. An electrode twice as thick moved two stacks' changes by 0.05 eV (14 and 10%). The four built-in voltages that we checked against measurements were a mean of 1.3 V (about 190%) off, and two had the wrong sign. These energies have no measured values to be checked against. Faces of nearly the same energy can have very different barriers, and the search can miss a lower one. Between HfO₂, Hf₀.₅Zr₀.₅O₂ and ZrO₂ on one electrode, beyond the usual shift between those films, 30% of the barriers differed by over 0.25 eV (14% of their mean), and the worst by 2.5 eV, which can reverse the change on switching. So such a difference may come from the face that was found, and not from the film or electrode.", "numerical_checks": {"polarised_upwards": "The relaxation took 10 DFT points, and left a largest force of 0.030 eV/Å. With the faces' tails fitted, r²SCAN+rVV10's voltage across the film, as the top's barrier less the bottom's, is 0.15 V, where a plain line gives -0.02. A single point with spin ended with no moment over 0.05 µB. A finer k-mesh moves PBEsol's barriers by up to 0.015 eV (0.4% of its gap), and the voltage across the film from 0.145 to 0.158 V (by 9%).", "polarised_downwards": "The relaxation took 7 DFT points, and left a largest force of 0.044 eV/Å. With the faces' tails fitted, r²SCAN+rVV10's voltage across the film, as the top's barrier less the bottom's, is -0.36 V, where a plain line gives -0.15. A single point with spin ended with no moment over 0.05 µB. A finer k-mesh moves PBEsol's barriers by up to 0.009 eV (0.2% of its gap), and the voltage across the film from -0.341 to -0.337 V (by 1%)."}, "the_film's_bulk": {"lattice": "stress-free", "atoms_in_its_cell": 12, "that_cell's_r²SCAN+rVV10_edges_A": [5.269, 5.059, 5.081], "angles_deg": [90.0, 90.0, 90.0], "gaps_eV": {"r²SCAN+rVV10": 4.39, "PBEsol": 3.83, "LDA": 3.79, "RPBE": 3.93, "TASK": 5.1, "HSE06": 5.53}, "the_polar_phase's_r²SCAN+rVV10_polarisation_across_the_film_uC_per_cm2": 54.3, "its_PBEsol_optical_permittivity": 5.43}, "the_electrodes": {"crystal": "bcc W", "face": "W(110)", "r²SCAN+rVV10_bulk_a_b_c_A": [3.153, 3.153, 3.153], "principal_strains_to_fit_the_film_percent": [2.6, 0.8], "atomic_planes": 5, "atoms_in_its_first_plane": {"W": 11}}, "on_switching": {"about": "Each polarity has its own lowest interfaces, so these include any change in their bonding or registry, which a real electrode may not follow. The effective screening length is ε₀ times the barrier's change over the displacement field's, and is negative where that bonding outweighs the imperfect screening.", "the_bottom_electrode": {"electron_barrier_with_the_polarisation_pointing_away_less_towards_it_eV": {"r²SCAN+rVV10": -0.35, "PBEsol": -0.32, "LDA": -0.31, "RPBE": -0.33, "TASK": -0.38, "the_methods_agree_in_sign": "yes", "PBEsol_on_a_finer_k-mesh": -0.34}, "r²SCAN+rVV10_effective_screening_length_A": -0.027}, "the_top_electrode": {"electron_barrier_with_the_polarisation_pointing_away_less_towards_it_eV": {"r²SCAN+rVV10": -0.16, "PBEsol": -0.17, "LDA": -0.16, "RPBE": -0.18, "TASK": -0.18, "the_methods_agree_in_sign": "yes", "PBEsol_on_a_finer_k-mesh": -0.16}, "r²SCAN+rVV10_effective_screening_length_A": -0.013}, "built-in_voltage_as_the_top's_electron_barrier_less_the_bottom's_interpolated_to_no_displacement_field_V": {"r²SCAN+rVV10": -0.1, "PBEsol": -0.09, "LDA": -0.09, "RPBE": -0.09, "TASK": -0.11, "the_methods_agree_in_sign": "yes"}, "mean_of_the_two_electron_barriers_upwards_less_downwards_eV": {"r²SCAN+rVV10": -0.09, "PBEsol": -0.08, "LDA": -0.08, "RPBE": -0.08, "TASK": -0.1, "the_methods_agree_in_sign": "yes"}, "energy_polarised_upwards_less_downwards_J_per_m2": {"r²SCAN+rVV10": -0.11, "PBEsol": -0.09, "LDA": -0.1, "RPBE": -0.1, "the_methods_agree_in_sign": "yes", "PBEsol_on_a_finer_k-mesh": -0.1}, "r²SCAN+rVV10_voltage_on_the_top_electrode_that_would_make_both_equally_stable_to_first_order_V": 0.09}, "what_the_change_does": {"about": "These are against the same capacitor with no change. The changed face was searched afresh, so they include any change in its reconstruction or registry, which can outweigh a small change's own effect. The H comes from H₂ at 0 K, with no zero-point energy or correction of the molecule's binding.", "without_the_change": "It stays polar, with 105% of the bulk's polarisation across its middle.", "polarised_upwards": {"outcome": "It stays polar, with 102% of the bulk's polarisation across its middle.", "shift_of_the_top's_electron_barrier_eV": {"r²SCAN+rVV10": -0.21, "PBEsol": -0.18, "LDA": -0.18, "RPBE": -0.18, "TASK": -0.22, "the_methods_agree_in_sign": "yes"}, "energy_of_the_change_eV_for_each_atom_added": {"r²SCAN+rVV10": -0.7, "PBEsol": -0.7, "LDA": -0.85, "RPBE": -0.41, "the_methods_agree_in_sign": "yes", "PBEsol_on_a_finer_k-mesh": -0.71}}, "polarised_downwards": {"outcome": "It stays polar, with 106% of the bulk's polarisation across its middle.", "shift_of_the_top's_electron_barrier_eV": {"r²SCAN+rVV10": -0.03, "PBEsol": -0.02, "LDA": -0.02, "RPBE": -0.02, "TASK": -0.03, "the_methods_agree_in_sign": "too close to tell"}, "energy_of_the_change_eV_for_each_atom_added": {"r²SCAN+rVV10": -0.52, "PBEsol": -0.55, "LDA": -0.69, "RPBE": -0.24, "the_methods_agree_in_sign": "yes", "PBEsol_on_a_finer_k-mesh": -0.54}}}, "polarised_upwards": {"outcome": "It stays polar, with 102% of the bulk's polarisation across its middle.", "between_the_outermost_cation_planes_A": 17.7, "barriers_at_the_bottom_and_top_eV": {"HSE06's edges on r²SCAN+rVV10's line-up": {"for_electrons": [1.98, 2.13], "for_holes": [3.57, 3.42]}, "r²SCAN+rVV10": {"for_electrons": [1.57, 1.72], "for_holes": [2.84, 2.7]}, "PBEsol": {"for_electrons": [1.32, 1.46], "for_holes": [2.53, 2.39]}, "LDA": {"for_electrons": [1.27, 1.41], "for_holes": [2.54, 2.4]}, "RPBE": {"for_electrons": [1.37, 1.53], "for_holes": [2.58, 2.42]}, "TASK": {"for_electrons": [1.88, 2.04], "for_holes": [3.24, 3.09]}, "PBEsol_on_a_finer_k-mesh": {"for_electrons": [1.3, 1.46], "for_holes": [2.55, 2.39]}}, "upward_field_in_the_film_MV_per_cm": {"r²SCAN+rVV10": 0.8, "PBEsol": 0.8, "LDA": 0.8, "RPBE": 0.9, "TASK": 0.9}, "r²SCAN+rVV10_in_the_middle": {"upward_polarisation_of_its_structure_at_no_field_uC_per_cm2": 55.3, "upward_displacement_field_uC_per_cm2": 55.7, "strain_across_the_film_percent": -0.2}, "r²SCAN+rVV10_cation_planes_from_the_bottom": {"height_A": [0.0, 2.51, 5.06, 7.6, 10.14, 12.67, 15.21, 17.7], "cations'_offset_above_their_layer's_anions_A": [null, 0.27, 0.29, 0.29, 0.3, 0.3, 0.3, null], "that_offset_in_the_bulk_A": [0.29, 0.29, 0.29, 0.29, 0.29, 0.29, 0.29, 0.29], "states_at_the_Fermi_level_per_eV_and_cation": [0.093, 0.0055, 0.00026, 2.1e-05, 4.5e-05, 0.00047, 0.0069, 0.15], "cations'_mean_Bader_charge_e": [2.46, 2.68, 2.68, 2.68, 2.68, 2.68, 2.68, 2.36]}, "r²SCAN+rVV10_interfaces": {"bottom": {"outermost_cations_to_the_electrode's_first_plane_A": 2.79, "that_plane's_buckling_A": 0.25, "outermost_non-metals'_heights_beyond_those_cations_A": {"O": [1.17, 1.19, 1.23, 1.27, 1.38, 1.4]}, "contacts_from_the_film_to_the_electrode": [{"pair": "O–W", "per_nm2": 17.5, "shortest_and_mean_A": [2.04, 2.15]}, {"pair": "Zr–W", "per_nm2": 28.8, "shortest_and_mean_A": [2.98, 3.45]}], "Bader_charge_of_the_electrode's_nearer_half_e_per_nm2": 3.07, "outermost_non-metals'_mean_Bader_charges_e": {"O": -1.26}, "search": "PET-MAD relaxed 192 structures, and DFT tried 4. In J/m² over the chosen one they had 0.00, 0.00, 0.13, 0.08 in r²SCAN+rVV10, roughly, and 0.00, 0.00, 0.08, 0.11 on PET-MAD."}, "top": {"outermost_cations_to_the_electrode's_first_plane_A": 2.62, "that_plane's_buckling_A": 0.32, "outermost_non-metals'_heights_beyond_those_cations_A": {"H": [0.98, 0.99, 1.39], "O": [0.34, 0.39, 0.51, 0.56, 0.59, 0.92]}, "contacts_from_the_film_to_the_electrode": [{"pair": "H–W", "per_nm2": 5.0, "shortest_and_mean_A": [1.77, 1.84]}, {"pair": "O–W", "per_nm2": 8.8, "shortest_and_mean_A": [2.03, 2.11]}, {"pair": "Zr–W", "per_nm2": 27.5, "shortest_and_mean_A": [2.85, 3.27]}], "Bader_charge_of_the_electrode's_nearer_half_e_per_nm2": 1.51, "outermost_non-metals'_mean_Bader_charges_e": {"H": -0.51, "O": -1.27}, "search": "PET-MAD relaxed 192 structures, and DFT tried 4. In J/m² over the chosen one they had 0.00, 0.14, 0.16, 0.18 in r²SCAN+rVV10, roughly, and 0.00, 0.12, 0.13, 0.15 on PET-MAD."}}, "r²SCAN+rVV10_structure": {"formula": "O96Zr48H3W55", "cell_A": [[5.269, 0.0, 0.0], [0.0, 15.177, 0.0], [1.338, -4.856, 31.864]], "only_these_atoms_are_printed": "those from 0.7 Å inside the outermost cations' planes to 3.7 Å outside", "atoms_x_y_z_A": "W 3.27 8.30 -2.93; W 0.48 9.81 -2.89; W 4.47 0.22 -2.84; W 3.74 5.73 -2.83; W 1.40 4.42 -2.78; W 2.13 14.03 -2.77; W 1.55 1.55 -2.76; W 0.82 7.02 -2.75; W 4.12 2.79 -2.72; W 2.92 11.01 -2.70; W 5.17 12.35 -2.68; O 0.68 3.11 -1.40; O 3.27 4.21 -1.38; O 3.60 14.30 -1.27; O 0.62 8.54 -1.23; O 3.20 9.42 -1.19; O 0.86 13.44 -1.17; Zr 5.04 5.04 -0.04; Zr 2.38 7.74 -0.03; Zr 2.45 2.56 0.00; Zr 2.52 12.71 0.00; Zr 5.02 10.07 0.03; Zr 5.15 15.06 0.05; O 3.38 6.05 0.68; Zr 2.64 10.05 17.67; Zr 0.17 2.61 17.69; Zr 2.77 0.08 17.69; Zr 5.21 12.57 17.69; Zr 0.09 7.72 17.73; Zr 2.81 4.86 17.77; O 2.14 2.01 18.05; O 4.77 0.71 18.10; O 0.75 10.74 18.21; O 3.32 11.90 18.27; O 4.04 6.35 18.29; O 1.43 6.30 18.62; H 4.64 4.18 18.68; H 4.16 9.24 18.70; H 1.48 13.82 19.09; W 2.12 2.23 20.14; W 4.90 0.78 20.19; W 0.79 10.46 20.22; W 3.23 11.85 20.30; W 1.32 7.71 20.33; W 1.59 4.96 20.34; W 4.47 3.57 20.34; W 4.07 6.35 20.36; W 3.67 9.06 20.38; W 2.60 14.60 20.45; W 0.30 13.22 20.46"}}, "polarised_downwards": {"outcome": "It stays polar, with 106% of the bulk's polarisation across its middle.", "between_the_outermost_cation_planes_A": 17.7, "barriers_at_the_bottom_and_top_eV": {"HSE06's edges on r²SCAN+rVV10's line-up": {"for_electrons": [2.33, 1.97], "for_holes": [3.22, 3.59]}, "r²SCAN+rVV10": {"for_electrons": [1.92, 1.56], "for_holes": [2.5, 2.86]}, "PBEsol": {"for_electrons": [1.64, 1.3], "for_holes": [2.21, 2.55]}, "LDA": {"for_electrons": [1.58, 1.26], "for_holes": [2.23, 2.55]}, "RPBE": {"for_electrons": [1.7, 1.35], "for_holes": [2.25, 2.6]}, "TASK": {"for_electrons": [2.26, 1.86], "for_holes": [2.87, 3.26]}, "PBEsol_on_a_finer_k-mesh": {"for_electrons": [1.64, 1.31], "for_holes": [2.21, 2.54]}}, "upward_field_in_the_film_MV_per_cm": {"r²SCAN+rVV10": -2.1, "PBEsol": -1.9, "LDA": -1.8, "RPBE": -2.0, "TASK": -2.2}, "r²SCAN+rVV10_in_the_middle": {"upward_polarisation_of_its_structure_at_no_field_uC_per_cm2": -57.4, "upward_displacement_field_uC_per_cm2": -58.4, "strain_across_the_film_percent": -0.2}, "r²SCAN+rVV10_cation_planes_from_the_bottom": {"height_A": [0.0, 2.5, 5.03, 7.56, 10.1, 12.63, 15.18, 17.7], "cations'_offset_above_their_layer's_anions_A": [null, -0.31, -0.31, -0.31, -0.3, -0.3, -0.28, null], "that_offset_in_the_bulk_A": [-0.29, -0.29, -0.29, -0.29, -0.29, -0.29, -0.29, -0.29], "states_at_the_Fermi_level_per_eV_and_cation": [0.21, 0.0084, 0.0006, 5e-05, 2e-05, 0.00022, 0.0046, 0.083], "cations'_mean_Bader_charge_e": [2.29, 2.67, 2.68, 2.68, 2.68, 2.68, 2.68, 2.49]}, "r²SCAN+rVV10_interfaces": {"bottom": {"outermost_cations_to_the_electrode's_first_plane_A": 2.56, "that_plane's_buckling_A": 0.34, "outermost_non-metals'_heights_beyond_those_cations_A": {"O": [0.33, 0.37, 0.42, 0.48, 0.53, 0.93]}, "contacts_from_the_film_to_the_electrode": [{"pair": "O–W", "per_nm2": 8.8, "shortest_and_mean_A": [2.01, 2.08]}, {"pair": "Zr–W", "per_nm2": 28.8, "shortest_and_mean_A": [2.84, 3.26]}], "Bader_charge_of_the_electrode's_nearer_half_e_per_nm2": 0.02, "outermost_non-metals'_mean_Bader_charges_e": {"O": -1.26}, "search": "PET-MAD relaxed 192 structures, and DFT tried 4. In J/m² over the chosen one they had 0.00, 0.00, 0.11, 0.10 in r²SCAN+rVV10, roughly, and 0.00, 0.08, 0.10, 0.11 on PET-MAD."}, "top": {"outermost_cations_to_the_electrode's_first_plane_A": 2.82, "that_plane's_buckling_A": 0.24, "outermost_non-metals'_heights_beyond_those_cations_A": {"H": [1.13, 1.39, 1.69], "O": [1.19, 1.23, 1.24, 1.31, 1.4, 1.42]}, "contacts_from_the_film_to_the_electrode": [{"pair": "H–W", "per_nm2": 7.5, "shortest_and_mean_A": [1.78, 1.95]}, {"pair": "O–W", "per_nm2": 17.5, "shortest_and_mean_A": [2.03, 2.16]}, {"pair": "Zr–W", "per_nm2": 28.8, "shortest_and_mean_A": [2.99, 3.49]}], "Bader_charge_of_the_electrode's_nearer_half_e_per_nm2": 4.57, "outermost_non-metals'_mean_Bader_charges_e": {"H": -0.47, "O": -1.25}, "search": "PET-MAD relaxed 192 structures, and DFT tried 4. In J/m² over the chosen one they had 0.00, 0.07, 0.01, 0.08 in r²SCAN+rVV10, roughly, and 0.00, 0.05, 0.06, 0.09 on PET-MAD."}}, "r²SCAN+rVV10_structure": {"formula": "O96Zr48H3W55", "cell_A": [[5.269, 0.0, 0.0], [0.0, 15.177, 0.0], [-2.581, 2.066, 31.842]], "only_these_atoms_are_printed": "those from 0.7 Å inside the outermost cations' planes to 3.7 Å outside", "atoms_x_y_z_A": "W 5.04 12.06 -2.75; W 2.70 10.70 -2.74; W 0.83 6.56 -2.60; W 1.63 1.04 -2.60; W 1.21 3.79 -2.58; W 3.77 5.21 -2.58; W 3.95 2.41 -2.57; W 2.09 13.41 -2.48; W 0.39 9.40 -2.43; W 4.57 14.87 -2.42; W 3.16 7.90 -2.41; O 3.79 3.80 -0.93; O 1.14 3.89 -0.53; O 1.96 13.39 -0.48; O 4.54 14.57 -0.42; O 0.52 9.39 -0.37; O 3.16 8.14 -0.33; Zr 2.46 5.31 -0.06; Zr 5.12 7.49 -0.01; Zr 5.19 2.39 -0.01; Zr 2.58 0.09 0.02; Zr 5.27 12.70 0.03; Zr 2.51 10.05 0.03; O 1.88 4.08 17.04; Zr 2.74 12.57 17.67; Zr 0.23 0.10 17.68; Zr 0.10 10.21 17.70; Zr 2.83 7.60 17.71; Zr 0.22 5.10 17.73; Zr 2.87 2.40 17.73; H 3.51 9.33 18.83; O 1.98 0.76 18.90; O 4.35 11.83 18.94; O 4.60 1.63 18.94; O 1.63 11.05 19.01; O 1.96 5.93 19.10; H 1.31 13.49 19.10; O 4.58 7.02 19.12; H 3.94 14.30 19.40; W 2.30 14.31 20.41; W 3.60 8.62 20.45; W 1.08 7.35 20.45; W 4.41 3.12 20.47; W 3.84 5.73 20.51; W 0.04 12.86 20.51; W 3.06 11.33 20.53; W 1.50 4.42 20.56; W 0.75 9.93 20.60; W 4.74 0.33 20.63; W 1.96 1.85 20.65"}}, "run_times": ["r²SCAN+rVV10 relaxation of the film's bulk crystal in VASP (12 atoms): 608 s on 32 vCPUs (AMD EPYC).", "r²SCAN+rVV10, PBEsol, LDA, RPBE, TASK band edges of the film's bulk crystal in VASP (12 atoms): 92 s on 32 vCPUs (AMD EPYC).", "HSE06 band edges of the film's bulk crystal in VASP (12 atoms): 2,387 s on 32 vCPUs (AMD EPYC).", "r²SCAN+rVV10 Berry phases and PBEsol optical permittivity of the film's bulk crystal in VASP (12 atoms): 736 s on 32 vCPUs (AMD EPYC).", "r²SCAN+rVV10 relaxation of an electrode's bulk crystal in VASP (2 atoms): 181 s on 16 vCPUs (AMD EPYC).", "r²SCAN+rVV10 relaxation and single points of a molecule in VASP (2 atoms): 117 s on 16 vCPUs (AMD EPYC).", "search for an interface's structure with the learned potential PET-MAD, 4 runs (127 to 130 atoms): 561 to 892 s each on 32 vCPUs (AMD EPYC, Intel Xeon).", "first relaxation of a capacitor with the learned potential PET-MAD, 18 runs (163 to 202 atoms): 16 to 41 s each on 8 vCPUs (AMD EPYC, Intel Xeon).", "r²SCAN+rVV10 relaxation of a capacitor in VASP, with steps from PET-MAD, 19 runs (163 to 202 atoms): 1,302 to 5,259 s each on 32 vCPUs (AMD EPYC, Intel Xeon).", "r²SCAN+rVV10 single point of a capacitor in VASP, with Bader charges by critic2, 3 runs (199 to 202 atoms): 1,197 to 1,603 s each on 32 vCPUs (AMD EPYC, Intel Xeon).", "PBEsol, LDA, RPBE single points of a capacitor in VASP, 3 runs (199 to 202 atoms): 1,298 to 1,517 s each on 32 vCPUs (AMD EPYC).", "PBEsol single point of a capacitor in VASP, 3 runs (199 to 202 atoms): 904 to 1,374 s each on 32 vCPUs (AMD EPYC, Intel Xeon).", "r²SCAN+rVV10 single point of a capacitor with spin in VASP, 3 runs (199 to 202 atoms): 2,866 to 3,891 s each on 32 vCPUs (AMD EPYC).", "TASK single point of a capacitor in VASP, 3 runs (199 to 202 atoms): 1,516 to 1,784 s each on 32 vCPUs (AMD EPYC).", "r²SCAN+rVV10 band edges and Berry phase of a crystal that repeats the film's middle in VASP, 3 runs (12 atoms): 85 to 122 s each on 32 vCPUs (AMD EPYC, Intel Xeon)."]}